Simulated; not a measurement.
{"formula": "Ba2BiSbO6", "space_group": "R-3", "property": "point defect", "of": {"defect": "La on Ba's site"}, "method": {"name": "r²SCAN supercell at one k-point, searched from several starting structures in PBEsol, relaxed in VASP, given its energies by single points in our DFT code, corrected for its size, and set against HSE06's band edges", "program": "VASP 6.6.1 for the supercells' structures, with our DFT code for their energies, our DFT code for the band edges and the permittivity, and pydefect 0.10.1 for the correction", "known_error": "Twenty donors' levels were 0.15 eV from measured ones on average, but the seven deeper than 0.1 eV were 0.4 off and the worst 1.4; formation energies were 0.5 eV off for Schottky and Frenkel pairs, nearly all in halides, and a like calculation of neutral oxygen vacancies was 0.8 eV off. All those tests but the oxygen vacancies' had VASP's energies for the supercells, and not our DFT code's. The cells weren't relaxed again in our DFT code, which would usually change the energies only slightly."}, "notes": ["Charges from +1 to −1 were calculated, in a supercell of 60 atoms whose images lie 10.4 Å apart. There, at one mean-value k-point, away from Γ, VASP relaxed eleven defect structures with PBEsol, and then, with r²SCAN, the best at each charge that the defect held. A relaxation stops, often at its first step in the second functional, once it is predicted to gain under 4 meV more in the first or 8 meV in the second, and that gain is counted. One that runs out of steps may have up to 50 meV left. The size correction (after Kumagai and Oba) uses a static permittivity of 29 to 35 by axis.", "Where La has a partly filled d or f shell, its levels are less sure, since r²SCAN misplaces such a shell.", "This La has its usual valence at a charge of +1, so at −1 the last electrons may be trapped on the host's atoms beside it. Only the nearest neighbours are listed, so longer bonds may be left out. In such a compound of Bi, HSE06's gap may be too wide as well as too narrow, and the levels' depths err with it. The edges' error also passes into the formation energies of charged states, and of those with a shallow or localised carrier.", "The remaining notes are on the crystal's structure and ground state.", "With spin–orbit coupling a gap in r²SCAN is usually too narrow, so it needn't be nearer the real one than the gap without."], "structure": {"cell": {"a": 6.08, "c": 14.73}, "sites": [["Ba", "6c", 0, 0, 0.251], ["Bi", "3a", 0, 0, 0], ["Sb", "3b", 0, 0, 0.5], ["O", "18f", 0.027, 0.4679, 0.2448]], "relaxed_in": "r²SCAN", "starting_structure": "a measured one from the Crystallography Open Database"}, "values": {"host_band_gap_eV": 2.87, "stable_charges": [1, -1], "transition_levels": [{"charges": "+1/-1", "above_valence_band_eV": 2.56, "below_conduction_band_eV": 0.31}], "formation_energy_with_fermi_level_at_valence_band_top_eV": {"+1": -0.64, "-1": 4.47}, "formation_energy_with_fermi_level_in_mid_gap_eV": 0.79, "growth_for_these_energies": {"favours_the_defect": "most", "chemical_potentials_from_elements_at_0_K_eV": {"La": -6.27, "Ba": -4.32}, "in_equilibrium_with": ["elemental Bi", "solid BaSb₂O₆ from the Materials Project", "solid La₃Bi₅O₁₂ (structure by analogy)", "solid La₃SbO₇ from the Materials Project"]}}, "ground_state": {"method": "r²SCAN", "program": "our DFT code", "energy_above_hull_meV_per_atom": 0, "magnetic_order": "none"}, "notes_on_the_results": {"notes": ["Aligned by the mean electrostatic potential, HSE06's valence-band top lies 0.41 eV below r²SCAN's, and its conduction-band bottom 0.14 eV above r²SCAN's, whose gap is 2.31 eV with the supercell's settings. These values leave out spin–orbit coupling, which narrows the ground state's gap by 0.27 eV. Unless it is said below, a deep level stays put while those edges move, so its depth changes by that edge's shift.", "The formation energies and levels are from single points in our DFT code with r²SCAN, at the same k-point, on the structures that VASP relaxed: the perfect cell's and the defect's at charges of +1, 0 and −1. The elements' energies are our DFT code's too, as the chemical potentials are. The structures, the spins and the orbitals that decide which states count are VASP's. So are r²SCAN's own gap and band edges above.", "The level (+1/−1) takes more than one electron at once (negative U), and there the charge 0 lies 0.30 eV higher by a hydrogen-like estimate.", "At a charge of +1, it has 12 O at 2.51 to 3.36 Å, where Ba had 12 O at 2.77 to 3.32 Å. At a charge of −1, it has 9 O at 2.42 to 3.32 Å, where Ba had 12 O at 2.77 to 3.32 Å (of which 3 O are now 3.49 to 3.60 Å away), and lies 0.3 Å off the site.", "O₂ is taken as no richer than at 1000 K and 1 bar, and all else is at 0 K. With the Fermi level less than 0.64 eV above the valence-band top its energy is below zero, so it would form until it had pushed the Fermi level back.", "The remaining notes are on the crystal's structure and ground state.", "Without spin–orbit coupling, a wide gap in r²SCAN of an oxide of Bi is typically within about 10% of the measured edge of absorption."]}, "run_times": {"this_property": ["Our DFT code, r²SCAN single point (10 atoms, 4×4×4 k-mesh): 6 s on 4 vCPUs (AMD EPYC).", "Our DFT code, HSE06 single point with band energies (10 atoms, 4×4×4 k-mesh, bands at 2 k-points): 34 s on 16 vCPUs (AMD EPYC).", "Our DFT code, r²SCAN single point with band energies (10 atoms, 5×5×5 k-mesh, bands at 4 k-points): 9 s on 4 vCPUs (AMD EPYC).", "Our DFT code, r²SCAN DFPT Γ-point phonons, permittivity and Born charges with their ground state (10 atoms, 4×4×4 k-mesh, further k-points of its own for the field's response): 26 s on 16 vCPUs (AMD EPYC).", "pydefect, finite-size charge corrections, 12 runs: 2 to 3 s each on 4 vCPUs (AMD EPYC), summing to 25 s.", "Our DFT code, r²SCAN single point, 4 runs (60 atoms, 1 k-point): from 12 s to 90 s (spin-polarised) on 4 vCPUs (Intel Xeon), summing to 2.9 min.", "Its runs, timed or not, include those on the perfect crystal, and any on an element, but not those behind its hull of competing phases."]}}